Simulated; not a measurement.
{"material": "amorphous Hf₂Si₂O₅N₂", "nominal_atomic_percent": {"Hf": 18.18, "N": 18.18, "O": 45.45, "Si": 18.18}, "how_its_cells_were_made": "The learned potential PET-MAD-S 1.6 cooled 6 melts of about 99 atoms (starting temperature 4000 to 4500 K) at 88 to 98 K/ps, with its pressure corrected to DFT's, to 45% of their starting temperature, and then to 300 K in a few ps. VASP, in r²SCAN+rVV10 without spin, then relaxed each glass's atoms and volume at 0 K. Springs kept the hot anions from pairing. So fast a quench leaves more disorder than a real glass has, and the composition may really crystallise or unmix.", "cell": "Number 5 of 6. One cell's values scatter about the glass's.", "atoms_in_the_cell": {"Hf": 18, "N": 18, "O": 45, "Si": 18}, "structure": {"method": "A learned potential's quench, last relaxed in r²SCAN+rVV10 by our DFT code.", "cubic_cell_side_angstrom": 10.838, "positions_angstrom": {"Hf": [[1.8, 2.39, 6.58], [1.33, 7.17, 7.17], [6.26, 9.52, 0.25], [9.98, 4.63, 7.48], [6.33, 1.18, 5.06], [6.92, 1.49, 9.89], [4.18, 7.07, 8.56], [0.63, 10.0, 5.92], [7.92, 6.24, 9.16], [7.56, 4.5, 5.39], [9.9, 6.53, 2.89], [2.56, 4.78, 1.2], [9.5, 1.75, 4.91], [4.27, 4.54, 5.81], [10.35, 2.42, 9.67], [4.37, 0.15, 2.74], [7.73, 1.69, 2.41], [4.05, 10.34, 6.7]], "N": [[5.35, 0.93, 6.95], [9.67, 4.74, 9.6], [9.58, 6.98, 0.84], [2.46, 1.11, 2.99], [10.15, 9.26, 10.21], [3.0, 3.24, 4.97], [9.53, 4.61, 1.61], [5.44, 2.72, 9.25], [8.95, 5.93, 4.71], [4.88, 8.37, 6.48], [8.69, 8.19, 3.49], [5.48, 1.81, 3.07], [3.57, 3.27, 7.61], [3.26, 6.27, 6.54], [7.68, 2.68, 4.3], [7.85, 0.12, 3.7], [1.31, 3.81, 2.66], [10.41, 0.73, 6.61]], "O": [[0.51, 0.71, 9.7], [6.34, 7.16, 8.2], [7.94, 0.85, 6.28], [2.46, 9.33, 2.66], [0.92, 7.2, 3.2], [8.84, 9.77, 7.93], [9.27, 3.36, 6.14], [5.61, 4.41, 4.15], [3.6, 10.14, 8.65], [7.24, 5.23, 10.75], [8.35, 2.66, 0.21], [0.28, 2.71, 0.56], [4.56, 5.31, 9.21], [2.35, 8.66, 5.94], [8.69, 1.47, 8.74], [0.45, 10.64, 1.42], [0.7, 2.34, 4.81], [9.64, 7.24, 8.44], [0.97, 5.54, 0.3], [4.31, 10.47, 0.58], [7.66, 8.11, 6.05], [4.77, 10.58, 4.65], [2.01, 9.47, 10.6], [3.0, 6.73, 1.62], [9.8, 2.15, 2.78], [6.11, 9.35, 2.4], [5.94, 3.36, 6.47], [4.21, 4.02, 1.99], [8.33, 9.54, 1.32], [3.57, 7.41, 4.0], [8.0, 5.2, 7.43], [4.59, 8.36, 10.19], [2.26, 7.16, 8.86], [6.01, 6.02, 5.85], [7.64, 8.08, 10.3], [0.47, 3.09, 8.03], [0.59, 5.5, 6.6], [10.32, 8.21, 5.73], [6.52, 10.5, 9.42], [2.94, 3.65, 10.41], [6.72, 0.72, 0.87], [6.88, 3.71, 1.94], [0.58, 9.08, 7.84], [2.29, 0.47, 6.34], [0.36, 10.47, 4.01]], "Si": [[5.12, 2.43, 7.58], [3.54, 9.67, 10.19], [8.0, 4.17, 0.83], [4.03, 3.77, 9.26], [6.31, 7.43, 6.57], [9.99, 8.83, 8.58], [1.98, 2.64, 3.73], [3.62, 7.62, 5.59], [1.37, 10.64, 2.75], [5.45, 3.5, 2.83], [10.67, 3.29, 1.98], [9.02, 8.44, 0.31], [10.25, 5.54, 0.16], [7.73, 9.46, 2.92], [8.9, 7.62, 5.11], [2.44, 7.64, 2.81], [8.98, 0.46, 7.43], [0.61, 10.27, 10.67]]}}, "density": {"method": "The volume that VASP's r²SCAN+rVV10 gave after the learned potential's quench.", "known_error": "It was 4% from the measured density (root mean square) in 45 oxide glasses and dense films.", "g_per_cm3": 6.12}, "thermal_conductivity": {"method": "Calculated by the harmonic theory of Allen and Feldman, in r²SCAN+rVV10 without spin, by our plane-wave PAW DFT code. That relaxed the cell's atoms again at its volume, to 0.003 eV/Å, and found its force constants by perturbation theory, at 500 eV and Γ. They were interpolated to 4×4×4 wavevectors, with the long-ranged forces of the Born charges. A mode's diffusivity sums its couplings to the others by the heat flux, and we gave that sum's delta function a Gaussian's standard deviation of 1.4 meV, which is four spacings of the lower half of the modes. The modes have Bose–Einstein statistics, and the structure is frozen at every temperature. Anharmonicity, the long free paths of sound waves, any electrons' heat and a film's interfaces are left out.", "known_error": "It usually reads low, and it failed its check on films. For about 55 bulk oxide glasses at room temperature, it gave a median 0.8 of the measured value, and 0.65 to 1.1 for eight in ten. About a quarter of those were measured as diffusivities, which we multiplied by our own heat capacities. For 19 oxide and nitride films the median was 0.8 too, but that range was 0.5 to 1.6, and it predicted the changes between one laboratory's films no better than assuming none. In–Zn and In–Ga–Zn oxides read 0.45 to 0.75, and no oxide of Hf or Zr could be checked. Other temperatures are nearly unchecked, and the cold values can be much lower still, as Si₃N₄'s was at 100 K.", "at_300_k_w_per_m_k": 0.622, "along_x_y_and_z_at_300_k_w_per_m_k": [0.613, 0.614, 0.638], "by_temperature_w_per_m_k": {"100 K": 0.299, "150 K": 0.413, "200 K": 0.501, "250 K": 0.569, "300 K": 0.622, "400 K": 0.695, "500 K": 0.74, "600 K": 0.769}}, "dielectric_response": {"method": "Perturbation theory in r²SCAN+rVV10 by our DFT code, on a shifted 2×2×2 mesh, with the ions' part from the harmonic modes at Γ. One soft mode can dominate that part in a cell.", "known_error": "These weren't themselves checked against measurements. In 356 oxide cells both constants were a median 2% above those of a method in VASP, whose static constant erred by about 25% against measured oxides. That one was 1.6 to 1.8 times too high for five of nine films with much La or Zr, and only 0.4 to 0.6 of the four highest measured constants, those of Nb₂O₅, SrTa₂O₆, LaLuO₃ and a bismuth borate.", "electronic_dielectric_constant": 3.81, "static_dielectric_constant": 11.6, "mean_born_charges_e": {"Hf": 4.61, "N": -2.59, "O": -2.18, "Si": 3.42}}, "run_times": ["r²SCAN+rVV10 relaxation, perturbation theory with a field and Allen–Feldman sums in our DFT code (99 atoms): 558 s on 16 vCPUs (AMD EPYC)."]}